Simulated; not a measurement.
{"material": "amorphous B₀.₇Al₀.₃O₁.₅ on 4H-SiC", "family": "amorphous insulators on GaN and silicon carbide", "design": {"channel": "4H-SiC", "host": "B", "guest": "Al", "share": 0.3, "nitrogen": 0}, "what": "one periodic stack of amorphous B₀.₇Al₀.₃O₁.₅ and 4H-SiC(0001), with two interfaces", "formula": "Al15B35C120H24O87Si120", "method": "Quenched from the melt with the learned potential PET-MAD, and partly relaxed in r²SCAN with the channel's inner planes held. The barriers use this stack's line-up, HSE06 edges for the channel, and dielectric-dependent PBE0 edges for the vibrating glass. The channel is two mirrored halves, whose backs are capped with hydrogen and face each other across a gap.", "check_against_measurements": {"summary": "Barriers for holes were compared with 18 photoemission values from three groups, mostly of simple oxides on GaN. A change of insulator within one group's values was 0.63 eV off, against 1.03 eV for predicting no change, but among the metal oxides alone it was hardly better than predicting no change. Barriers for electrons failed the same check (1.6 eV off, no better than no change), and oxynitrides, the interface's own dipole and the other properties are unchecked.", "properties": {"barrier for holes": {"bar": "missed, with an error in a change of 0.63 eV, where 0.5 was allowed and predicting no change gives 1.03", "least_change_taken_as_resolved": "0.65 eV"}}, "failed": {"barrier for electrons": "an error in a change of 1.63 eV, against a bar of 0.50 and 1.60 for predicting no change"}}, "known_limit": "Against 12 measured cases on GaN and SiC, ten of this method's conduction edges were within about 0.8 eV, as often high as low. MgO's was about 3 eV too low, and that of an oxide of Al and Ti 1.5 eV too high. So a change in the barrier for electrons between insulators was no better than predicting none.", "caveats": ["By our own rule, a cell is partly crystallised if its cations' strongest Bragg peak is over half a perfect crystal's. Glassy ones have 0.15 to 0.4 of it, and some lie between.", "The hybrid's gaps of these glasses can miss those of real films by about 2 eV either way. Silica's is 9.9 eV against a measured 8.9 (Afanas'ev and Stesmans, 2000), and MgO's barriers on GaN are 2.3 eV for holes and 0.1 for electrons, against a measured 1.2 and 2.8 (Supardan and colleagues, 2019)."], "quench_ps": 13.8, "partly_crystallised": false, "strongest_bragg_peak_of_the_cations": 0.157, "barriers_ev": {"electrons": 3.097, "holes": 3.007}, "r2scan_gap_at_one_k_point_ev": 2.686, "largest_force_left_ev_angstrom": 0.136, "structure_from_learned_potential": {"lattice_angstrom": [[9.228, 5.328, 0.0], [-9.228, 5.328, 0.0], [0.0, 0.0, 46.043]], "sites_fractional": [["Si", 0.0023, 0.5072, 0.5943], ["Si", 0.172, 0.8409, 0.5948], ["Si", 0.9879, 0.995, 0.5956], ["Si", 0.1624, 0.3345, 0.5975], ["Si", 0.3345, 0.6715, 0.5941], ["Si", 0.33, 0.1615, 0.5939], ["Si", 0.5004, 0.4977, 0.5977], ["Si", 0.666, 0.8362, 0.5921], ["Si", 0.5031, 0.0032, 0.5945], ["Si", 0.6696, 0.3377, 0.5959], ["Si", 0.835, 0.6677, 0.5948], ["Si", 0.8322, 0.1695, 0.5936], ["C", 0.1684, 0.6718, 0.5812], ["C", 0.336, 0.0007, 0.58], ["C", 0.1608, 0.1653, 0.5835], ["C", 0.3332, 0.5002, 0.5836], ["C", 0.5006, 0.8352, 0.5802], ["C", 0.4988, 0.3321, 0.5824], ["C", 0.666, 0.6667, 0.5821], ["C", 0.8314, 0.0025, 0.5799], ["C", 0.667, 0.1712, 0.5813], ["C", 0.8338, 0.5015, 0.5809], ["C", 0.0017, 0.8363, 0.5819], ["C", 0.0006, 0.3379, 0.5818], ["Si", 0.1668, 0.6678, 0.5402], ["Si", 0.3338, 0.9999, 0.5398], ["Si", 0.165, 0.1664, 0.5412], ["Si", 0.3333, 0.4995, 0.5414], ["Si", 0.5, 0.8336, 0.5398], ["Si", 0.5, 0.3332, 0.541], ["Si", 0.6661, 0.6659, 0.5407], ["Si", 0.8333, 0.0005, 0.5396], ["Si", 0.6664, 0.1678, 0.5404], ["Si", 0.8332, 0.4999, 0.5403], ["Si", 0.0005, 0.8341, 0.5406], ["Si", 0.0004, 0.3343, 0.5406], ["C", 0.1667, 0.5, 0.5269], ["C", 0.3333, 0.8333, 0.5269], ["C", 0.1667, 1.0, 0.5269], ["C", 0.3333, 0.3333, 0.5269], ["C", 0.5, 0.6667, 0.5269], ["C", 0.5, 0.1667, 0.5269], ["C", 0.6667, 0.5, 0.5269], ["C", 0.8333, 0.8333, 0.5269], ["C", 0.6667, 1.0, 0.5269], ["C", 0.8333, 0.3333, 0.5269], ["C", 0.0, 0.6667, 0.5269], ["C", 0.0, 0.1667, 0.5269], ["Si", 0.1667, 0.5, 0.4858], ["Si", 0.3333, 0.8333, 0.4858], ["Si", 0.1667, 1.0, 0.4858], ["Si", 0.3333, 0.3333, 0.4858], ["Si", 0.5, 0.6667, 0.4858], ["Si", 0.5, 0.1667, 0.4858], ["Si", 0.6667, 0.5, 0.4858], ["Si", 0.8333, 0.8333, 0.4858], ["Si", 0.6667, 1.0, 0.4858], ["Si", 0.8333, 0.3333, 0.4858], ["Si", 0.0, 0.6667, 0.4858], ["Si", 0.0, 0.1667, 0.4858], ["C", 0.1667, 0.6667, 0.4721], ["C", 0.3333, 0.0, 0.4721], ["C", 0.1667, 0.1667, 0.4721], ["C", 0.3333, 0.5, 0.4721], ["C", 0.5, 0.8333, 0.4721], ["C", 0.5, 0.3333, 0.4721], ["C", 0.6667, 0.6667, 0.4721], ["C", 0.8333, 0.0, 0.4721], ["C", 0.6667, 0.1667, 0.4721], ["C", 0.8333, 0.5, 0.4721], ["C", 0.0, 0.8333, 0.4721], ["C", 0.0, 0.3333, 0.4721], ["Si", 0.1667, 0.6667, 0.4311], ["Si", 0.3333, 0.0, 0.4311], ["Si", 0.1667, 0.1667, 0.4311], ["Si", 0.3333, 0.5, 0.4311], ["Si", 0.5, 0.8333, 0.4311], ["Si", 0.5, 0.3333, 0.4311], ["Si", 0.6667, 0.6667, 0.4311], ["Si", 0.8333, 0.0, 0.4311], ["Si", 0.6667, 0.1667, 0.4311], ["Si", 0.8333, 0.5, 0.4311], ["Si", 0.0, 0.8333, 0.4311], ["Si", 0.0, 0.3333, 0.4311], ["C", 1.0, 0.5, 0.4176], ["C", 0.1667, 0.8333, 0.4176], ["C", 0.0, 0.0, 0.4176], ["C", 0.1667, 0.3333, 0.4176], ["C", 0.3333, 0.6667, 0.4176], ["C", 0.3333, 0.1667, 0.4176], ["C", 0.5, 0.5, 0.4176], ["C", 0.6667, 0.8333, 0.4176], ["C", 0.5, 1.0, 0.4176], ["C", 0.6667, 0.3333, 0.4176], ["C", 0.8333, 0.6667, 0.4176], ["C", 0.8333, 0.1667, 0.4176], ["Si", 1.0, 0.5, 0.3764], ["Si", 0.1667, 0.8333, 0.3764], ["Si", 0.0, 0.0, 0.3764], ["Si", 0.1667, 0.3333, 0.3764], ["Si", 0.3333, 0.6667, 0.3764], ["Si", 0.3333, 0.1667, 0.3764], ["Si", 0.5, 0.5, 0.3764], ["Si", 0.6667, 0.8333, 0.3764], ["Si", 0.5, 1.0, 0.3764], ["Si", 0.6667, 0.3333, 0.3764], ["Si", 0.8333, 0.6667, 0.3764], ["Si", 0.8333, 0.1667, 0.3764], ["C", 0.1667, 0.6667, 0.3627], ["C", 0.3333, 0.0, 0.3627], ["C", 0.1667, 0.1667, 0.3627], ["C", 0.3333, 0.5, 0.3627], ["C", 0.5, 0.8333, 0.3627], ["C", 0.5, 0.3333, 0.3627], ["C", 0.6667, 0.6667, 0.3627], ["C", 0.8333, 0.0, 0.3627], ["C", 0.6667, 0.1667, 0.3627], ["C", 0.8333, 0.5, 0.3627], ["C", 0.0, 0.8333, 0.3627], ["C", 0.0, 0.3333, 0.3627], ["H", 0.1667, 0.6667, 0.3395], ["H", 0.3333, 0.0, 0.3395], ["H", 0.1667, 0.1667, 0.3395], ["H", 0.3333, 0.5, 0.3395], ["H", 0.5, 0.8333, 0.3395], ["H", 0.5, 0.3333, 0.3395], ["H", 0.6667, 0.6667, 0.3395], ["H", 0.8333, 0.0, 0.3395], ["H", 0.6667, 0.1667, 0.3395], ["H", 0.8333, 0.5, 0.3395], ["H", 0.0, 0.8333, 0.3395], ["H", 0.0, 0.3333, 0.3395], ["Si", 0.9973, 0.5035, 0.9976], ["Si", 0.1638, 0.8461, 0.0001], ["Si", 0.997, 0.0011, 0.003], ["Si", 0.1702, 0.3363, 0.0001], ["Si", 0.3394, 0.6741, 1.0], ["Si", 0.3333, 0.1727, 0.0022], ["Si", 0.4959, 0.4955, 0.9998], ["Si", 0.6632, 0.8338, 0.0014], ["Si", 0.4957, 0.0061, 0.9989], ["Si", 0.669, 0.3389, 0.9991], ["Si", 0.8334, 0.667, 0.9996], ["Si", 0.8333, 0.1685, 0.9986], ["C", 0.1683, 0.674, 0.0104], ["C", 0.3318, 0.0048, 0.0142], ["C", 0.1652, 0.1691, 0.0149], ["C", 0.3338, 0.5049, 0.0138], ["C", 0.5001, 0.8404, 0.0141], ["C", 0.5013, 0.335, 0.0146], ["C", 0.664, 0.6657, 0.0126], ["C", 0.8302, 0.0014, 0.0138], ["C", 0.6665, 0.169, 0.0122], ["C", 0.8345, 0.5026, 0.0143], ["C", 0.9968, 0.834, 0.0149], ["C", 0.0016, 0.3368, 0.0117], ["Si", 0.1666, 0.6679, 0.0536], ["Si", 0.3332, 0.0007, 0.055], ["Si", 0.1666, 0.1674, 0.0554], ["Si", 0.3335, 0.501, 0.0547], ["Si", 0.5, 0.8349, 0.0548], ["Si", 0.5009, 0.3339, 0.055], ["Si", 0.666, 0.6657, 0.0543], ["Si", 0.8324, 0.0005, 0.0549], ["Si", 0.6668, 0.1672, 0.0539], ["Si", 0.8335, 0.5002, 0.0545], ["Si", 0.9995, 0.8327, 0.0553], ["Si", 0.0, 0.3341, 0.0538], ["C", 0.1667, 0.5, 0.0682], ["C", 0.3333, 0.8333, 0.0682], ["C", 0.1667, 1.0, 0.0682], ["C", 0.3333, 0.3333, 0.0682], ["C", 0.5, 0.6667, 0.0682], ["C", 0.5, 0.1667, 0.0682], ["C", 0.6667, 0.5, 0.0682], ["C", 0.8333, 0.8333, 0.0682], ["C", 0.6667, 1.0, 0.0682], ["C", 0.8333, 0.3333, 0.0682], ["C", 0.0, 0.6667, 0.0682], ["C", 0.0, 0.1667, 0.0682], ["Si", 0.1667, 0.5, 0.1094], ["Si", 0.3333, 0.8333, 0.1094], ["Si", 0.1667, 1.0, 0.1094], ["Si", 0.3333, 0.3333, 0.1094], ["Si", 0.5, 0.6667, 0.1094], ["Si", 0.5, 0.1667, 0.1094], ["Si", 0.6667, 0.5, 0.1094], ["Si", 0.8333, 0.8333, 0.1094], ["Si", 0.6667, 1.0, 0.1094], ["Si", 0.8333, 0.3333, 0.1094], ["Si", 0.0, 0.6667, 0.1094], ["Si", 0.0, 0.1667, 0.1094], ["C", 0.1667, 0.6667, 0.1231], ["C", 0.3333, 0.0, 0.1231], ["C", 0.1667, 0.1667, 0.1231], ["C", 0.3333, 0.5, 0.1231], ["C", 0.5, 0.8333, 0.1231], ["C", 0.5, 0.3333, 0.1231], ["C", 0.6667, 0.6667, 0.1231], ["C", 0.8333, 0.0, 0.1231], ["C", 0.6667, 0.1667, 0.1231], ["C", 0.8333, 0.5, 0.1231], ["C", 0.0, 0.8333, 0.1231], ["C", 0.0, 0.3333, 0.1231], ["Si", 0.1667, 0.6667, 0.1641], ["Si", 0.3333, 0.0, 0.1641], ["Si", 0.1667, 0.1667, 0.1641], ["Si", 0.3333, 0.5, 0.1641], ["Si", 0.5, 0.8333, 0.1641], ["Si", 0.5, 0.3333, 0.1641], ["Si", 0.6667, 0.6667, 0.1641], ["Si", 0.8333, 0.0, 0.1641], ["Si", 0.6667, 0.1667, 0.1641], ["Si", 0.8333, 0.5, 0.1641], ["Si", 0.0, 0.8333, 0.1641], ["Si", 0.0, 0.3333, 0.1641], ["C", 1.0, 0.5, 0.1776], ["C", 0.1667, 0.8333, 0.1776], ["C", 0.0, 0.0, 0.1776], ["C", 0.1667, 0.3333, 0.1776], ["C", 0.3333, 0.6667, 0.1776], ["C", 0.3333, 0.1667, 0.1776], ["C", 0.5, 0.5, 0.1776], ["C", 0.6667, 0.8333, 0.1776], ["C", 0.5, 1.0, 0.1776], ["C", 0.6667, 0.3333, 0.1776], ["C", 0.8333, 0.6667, 0.1776], ["C", 0.8333, 0.1667, 0.1776], ["Si", 1.0, 0.5, 0.2187], ["Si", 0.1667, 0.8333, 0.2187], ["Si", 0.0, 0.0, 0.2187], ["Si", 0.1667, 0.3333, 0.2187], ["Si", 0.3333, 0.6667, 0.2187], ["Si", 0.3333, 0.1667, 0.2187], ["Si", 0.5, 0.5, 0.2187], ["Si", 0.6667, 0.8333, 0.2187], ["Si", 0.5, 1.0, 0.2187], ["Si", 0.6667, 0.3333, 0.2187], ["Si", 0.8333, 0.6667, 0.2187], ["Si", 0.8333, 0.1667, 0.2187], ["C", 0.1667, 0.6667, 0.2324], ["C", 0.3333, 0.0, 0.2324], ["C", 0.1667, 0.1667, 0.2324], ["C", 0.3333, 0.5, 0.2324], ["C", 0.5, 0.8333, 0.2324], ["C", 0.5, 0.3333, 0.2324], ["C", 0.6667, 0.6667, 0.2324], ["C", 0.8333, 0.0, 0.2324], ["C", 0.6667, 0.1667, 0.2324], ["C", 0.8333, 0.5, 0.2324], ["C", 0.0, 0.8333, 0.2324], ["C", 0.0, 0.3333, 0.2324], ["H", 0.1667, 0.6667, 0.2557], ["H", 0.3333, 0.0, 0.2557], ["H", 0.1667, 0.1667, 0.2557], ["H", 0.3333, 0.5, 0.2557], ["H", 0.5, 0.8333, 0.2557], ["H", 0.5, 0.3333, 0.2557], ["H", 0.6667, 0.6667, 0.2557], ["H", 0.8333, 0.0, 0.2557], ["H", 0.6667, 0.1667, 0.2557], ["H", 0.8333, 0.5, 0.2557], ["H", 0.0, 0.8333, 0.2557], ["H", 0.0, 0.3333, 0.2557], ["B", 0.9545, 0.8448, 0.7646], ["B", 0.785, 0.0506, 0.7934], ["Al", 0.8722, 0.0851, 0.8499], ["O", 0.1273, 0.4341, 0.8343], ["B", 0.7499, 0.6004, 0.6977], ["O", 0.1228, 0.2663, 0.7522], ["O", 0.6602, 0.054, 0.801], ["O", 0.8195, 0.7233, 0.7673], ["O", 0.8854, 0.0688, 0.813], ["O", 0.467, 0.0044, 0.9638], ["O", 0.8099, 0.509, 0.9104], ["O", 0.7245, 0.4954, 0.6771], ["B", 0.4117, 0.7838, 0.7507], ["Al", 0.8295, 0.507, 0.9478], ["Al", 0.2076, 0.8778, 0.753], ["Al", 0.8123, 0.7709, 0.8465], ["B", 0.5036, 0.6666, 0.8463], ["O", 0.9274, 0.7532, 0.8235], ["O", 0.6696, 0.8491, 0.629], ["O", 0.2071, 0.1619, 0.7049], ["B", 0.0974, 0.3504, 0.8577], ["O", 0.7933, 0.021, 0.765], ["B", 0.1399, 0.3917, 0.761], ["O", 0.9632, 0.2509, 0.8658], ["B", 0.3349, 0.3282, 0.956], ["O", 0.8443, 0.6654, 0.9646], ["O", 0.4555, 0.5693, 0.8687], ["O", 0.536, 0.7619, 0.6796], ["B", 0.3644, 0.415, 0.8653], ["O", 0.6677, 0.9681, 0.7201], ["O", 0.3165, 0.3211, 0.9243], ["O", 0.5485, 0.8344, 0.7618], ["B", 0.0182, 0.7105, 0.7033], ["O", 0.6865, 0.3609, 0.6318], ["Al", 0.1863, 0.6612, 0.6576], ["B", 0.4226, 0.3123, 0.8176], ["O", 0.0271, 0.6535, 0.676], ["O", 0.2753, 0.8637, 0.9172], ["O", 0.2911, 0.7742, 0.874], ["O", 0.3846, 0.7126, 0.7236], ["O", 0.2514, 0.0138, 0.6735], ["O", 0.513, 0.8188, 0.9229], ["O", 0.0415, 0.4382, 0.7544], ["B", 0.3776, 0.2612, 0.905], ["O", 0.4648, 0.4572, 0.9651], ["O", 0.821, 0.1559, 0.6282], ["O", 0.3601, 0.3899, 0.8313], ["O", 0.9221, 0.1039, 0.7081], ["O", 0.5743, 0.0351, 0.8984], ["B", 0.8736, 0.1384, 0.9362], ["O", 0.8334, 0.1588, 0.9634], ["O", 0.1519, 0.7509, 0.8194], ["O", 0.7637, 0.0159, 0.9211], ["O", 0.3951, 0.6724, 0.8285], ["Al", 0.8715, 0.5455, 0.6507], ["B", 0.7859, 0.0569, 0.7028], ["O", 0.0124, 0.535, 0.6299], ["O", 0.0458, 0.932, 0.9231], ["O", 0.3168, 0.8093, 0.7641], ["O", 0.4527, 0.9644, 0.8314], ["O", 0.3605, 0.2446, 0.7927], ["O", 0.8773, 0.6742, 0.7111], ["O", 0.3773, 0.697, 0.964], ["O", 0.7027, 0.4895, 0.8626], ["O", 0.3174, 0.1299, 0.6287], ["B", 0.5934, 0.0244, 0.8265], ["O", 0.1893, 0.5072, 0.6692], ["O", 0.9823, 0.5048, 0.9627], ["O", 0.9289, 0.5752, 0.7648], ["O", 0.6406, 0.6335, 0.7018], ["B", 0.9226, 0.4431, 0.7607], ["B", 0.8075, 0.5896, 0.767], ["B", 0.1006, 0.3807, 0.6567], ["B", 0.4155, 0.7538, 0.6966], ["O", 0.99, 0.9892, 0.9676], ["O", 0.9118, 0.9529, 0.8637], ["B", 0.7882, 0.5637, 0.8865], ["B", 0.6543, 0.7431, 0.6852], ["B", 0.2566, 0.003, 0.6451], ["O", 0.8401, 0.6639, 0.6297], ["O", 0.5368, 0.3086, 0.83], ["O", 0.2112, 0.3577, 0.8757], ["O", 0.2951, 0.064, 0.7561], ["Al", 0.2787, 0.4897, 0.8133], ["O", 0.9351, 0.9598, 0.6306], ["O", 0.1426, 0.3282, 0.6326], ["O", 0.258, 0.4864, 0.7774], ["O", 0.6439, 0.7527, 0.8397], ["O", 0.851, 0.713, 0.8813], ["O", 0.4338, 0.2636, 0.6799], ["O", 0.3404, 0.6997, 0.6292], ["B", 0.8435, 0.1806, 0.6571], ["O", 0.4166, 0.3274, 0.8785], ["O", 0.162, 0.9067, 0.8742], ["Al", 0.1709, 0.3638, 0.9168], ["B", 0.5128, 0.7765, 0.9525], ["O", 0.996, 0.9513, 0.7463], ["Al", 0.4956, 0.8492, 0.6485], ["O", 0.9606, 0.3017, 0.6671], ["Al", 0.3413, 0.027, 0.9421], ["O", 0.3309, 0.1867, 0.9659], ["O", 0.7833, 0.8303, 0.6711], ["B", 0.2986, 0.1525, 0.6871], ["O", 0.3506, 0.8018, 0.677], ["Al", 0.5558, 0.3811, 0.6559], ["B", 0.2398, 0.8596, 0.8876], ["O", 0.129, 0.7902, 0.7202], ["B", 0.0532, 0.9302, 0.9515], ["O", 0.6863, 0.065, 0.8526], ["Al", 0.0025, 0.8927, 0.8878], ["O", 0.2033, 0.3319, 0.9652], ["O", 0.1605, 0.899, 0.9645], ["O", 0.0693, 0.8409, 0.7813], ["O", 0.5084, 0.9956, 0.6294], ["O", 0.1931, 0.8635, 0.6311], ["B", 0.6705, 0.9408, 0.7491], ["O", 0.6737, 0.4668, 0.7681], ["O", 0.7402, 0.079, 0.6751], ["B", 0.6255, 0.9639, 0.9145], ["O", 0.6409, 0.8242, 0.9655], ["B", 0.6126, 0.3462, 0.8557], ["B", 0.3956, 0.1712, 0.7718], ["B", 0.8026, 0.8821, 0.6436], ["Al", 0.0665, 0.1215, 0.7291], ["B", 0.049, 0.7775, 0.8096], ["O", 0.5379, 0.2098, 0.7674], ["O", 0.6804, 0.3564, 0.9643], ["O", 0.2228, 0.5428, 0.9164], ["B", 0.6294, 0.1201, 0.8743], ["O", 0.9983, 0.2221, 0.9232], ["O", 0.5072, 0.4825, 0.6326], ["O", 0.3894, 0.1481, 0.9128], ["B", 0.6652, 0.3328, 0.7663], ["Al", 0.3123, 0.7872, 0.8346], ["O", 0.7867, 0.3211, 0.762], ["O", 0.6286, 0.2424, 0.8705], ["Al", 0.3182, 0.7199, 0.9106]]}, "structure_after_r2scan": {"lattice_angstrom": [[9.228, 5.328, 0.0], [-9.228, 5.328, 0.0], [0.0, 0.0, 46.043]], "sites_fractional": [["Si", 0.002, 0.504, 0.5942], ["Si", 0.171, 0.8393, 0.5947], ["Si", 0.9872, 0.9928, 0.5956], ["Si", 0.1632, 0.3318, 0.5971], ["Si", 0.3329, 0.6682, 0.5938], ["Si", 0.3295, 0.1596, 0.5941], ["Si", 0.5005, 0.4958, 0.5977], ["Si", 0.6653, 0.8339, 0.5921], ["Si", 0.5019, 0.0003, 0.595], ["Si", 0.6691, 0.3356, 0.5957], ["Si", 0.8355, 0.6659, 0.5948], ["Si", 0.8317, 0.1679, 0.5942], ["C", 0.1673, 0.6698, 0.5812], ["C", 0.336, 0.9994, 0.5801], ["C", 0.1607, 0.1632, 0.5834], ["C", 0.3332, 0.4984, 0.5834], ["C", 0.4996, 0.8328, 0.5804], ["C", 0.4982, 0.3303, 0.5824], ["C", 0.6662, 0.6652, 0.5822], ["C", 0.8307, 0.0014, 0.5801], ["C", 0.6662, 0.1686, 0.5816], ["C", 0.8339, 0.4997, 0.5808], ["C", 0.0011, 0.8347, 0.5818], ["C", 0.0005, 0.3353, 0.5819], ["Si", 0.1666, 0.6675, 0.5403], ["Si", 0.3341, 0.9998, 0.54], ["Si", 0.1649, 0.1657, 0.5413], ["Si", 0.3335, 0.4992, 0.5414], ["Si", 0.4998, 0.8333, 0.5399], ["Si", 0.4998, 0.3327, 0.541], ["Si", 0.6661, 0.6656, 0.5408], ["Si", 0.8333, 0.0005, 0.5398], ["Si", 0.6662, 0.1672, 0.5406], ["Si", 0.8333, 0.4995, 0.5403], ["Si", 0.0005, 0.8339, 0.5406], ["Si", 0.0002, 0.3338, 0.5407], ["C", 0.1667, 0.5, 0.5269], ["C", 0.3333, 0.8333, 0.5269], ["C", 0.1667, 1.0, 0.5269], ["C", 0.3333, 0.3333, 0.5269], ["C", 0.5, 0.6667, 0.5269], ["C", 0.5, 0.1667, 0.5269], ["C", 0.6667, 0.5, 0.5269], ["C", 0.8333, 0.8333, 0.5269], ["C", 0.6667, 1.0, 0.5269], ["C", 0.8333, 0.3333, 0.5269], ["C", 0.0, 0.6667, 0.5269], ["C", 0.0, 0.1667, 0.5269], ["Si", 0.1667, 0.5, 0.4858], ["Si", 0.3333, 0.8333, 0.4858], ["Si", 0.1667, 1.0, 0.4858], ["Si", 0.3333, 0.3333, 0.4858], ["Si", 0.5, 0.6667, 0.4858], ["Si", 0.5, 0.1667, 0.4858], ["Si", 0.6667, 0.5, 0.4858], ["Si", 0.8333, 0.8333, 0.4858], ["Si", 0.6667, 1.0, 0.4858], ["Si", 0.8333, 0.3333, 0.4858], ["Si", 0.0, 0.6667, 0.4858], ["Si", 0.0, 0.1667, 0.4858], ["C", 0.1667, 0.6667, 0.4721], ["C", 0.3333, 0.0, 0.4721], ["C", 0.1667, 0.1667, 0.4721], ["C", 0.3333, 0.5, 0.4721], ["C", 0.5, 0.8333, 0.4721], ["C", 0.5, 0.3333, 0.4721], ["C", 0.6667, 0.6667, 0.4721], ["C", 0.8333, 0.0, 0.4721], ["C", 0.6667, 0.1667, 0.4721], ["C", 0.8333, 0.5, 0.4721], ["C", 0.0, 0.8333, 0.4721], ["C", 0.0, 0.3333, 0.4721], ["Si", 0.1667, 0.6667, 0.4311], ["Si", 0.3333, 0.0, 0.4311], ["Si", 0.1667, 0.1667, 0.4311], ["Si", 0.3333, 0.5, 0.4311], ["Si", 0.5, 0.8333, 0.4311], ["Si", 0.5, 0.3333, 0.4311], ["Si", 0.6667, 0.6667, 0.4311], ["Si", 0.8333, 0.0, 0.4311], ["Si", 0.6667, 0.1667, 0.4311], ["Si", 0.8333, 0.5, 0.4311], ["Si", 0.0, 0.8333, 0.4311], ["Si", 0.0, 0.3333, 0.4311], ["C", 1.0, 0.5, 0.4176], ["C", 0.1667, 0.8333, 0.4176], ["C", 0.0, 0.0, 0.4176], ["C", 0.1667, 0.3333, 0.4176], ["C", 0.3333, 0.6667, 0.4176], ["C", 0.3333, 0.1667, 0.4176], ["C", 0.5, 0.5, 0.4176], ["C", 0.6667, 0.8333, 0.4176], ["C", 0.5, 1.0, 0.4176], ["C", 0.6667, 0.3333, 0.4176], ["C", 0.8333, 0.6667, 0.4176], ["C", 0.8333, 0.1667, 0.4176], ["Si", 1.0, 0.5, 0.3764], ["Si", 0.1667, 0.8333, 0.3764], ["Si", 0.0, 0.0, 0.3764], ["Si", 0.1667, 0.3333, 0.3764], ["Si", 0.3333, 0.6667, 0.3764], ["Si", 0.3333, 0.1667, 0.3764], ["Si", 0.5, 0.5, 0.3764], ["Si", 0.6667, 0.8333, 0.3764], ["Si", 0.5, 1.0, 0.3764], ["Si", 0.6667, 0.3333, 0.3764], ["Si", 0.8333, 0.6667, 0.3764], ["Si", 0.8333, 0.1667, 0.3764], ["C", 0.1667, 0.6667, 0.3627], ["C", 0.3333, 0.0, 0.3627], ["C", 0.1667, 0.1667, 0.3627], ["C", 0.3333, 0.5, 0.3627], ["C", 0.5, 0.8333, 0.3627], ["C", 0.5, 0.3333, 0.3627], ["C", 0.6667, 0.6667, 0.3627], ["C", 0.8333, 0.0, 0.3627], ["C", 0.6667, 0.1667, 0.3627], ["C", 0.8333, 0.5, 0.3627], ["C", 0.0, 0.8333, 0.3627], ["C", 0.0, 0.3333, 0.3627], ["H", 0.1667, 0.6667, 0.3395], ["H", 0.3333, 0.0, 0.3395], ["H", 0.1667, 0.1667, 0.3395], ["H", 0.3333, 0.5, 0.3395], ["H", 0.5, 0.8333, 0.3395], ["H", 0.5, 0.3333, 0.3395], ["H", 0.6667, 0.6667, 0.3395], ["H", 0.8333, 0.0, 0.3395], ["H", 0.6667, 0.1667, 0.3395], ["H", 0.8333, 0.5, 0.3395], ["H", 0.0, 0.8333, 0.3395], ["H", 0.0, 0.3333, 0.3395], ["Si", 0.998, 0.4999, 0.998], ["Si", 0.1645, 0.8416, 0.0007], ["Si", 0.9979, 0.9976, 0.0027], ["Si", 0.1706, 0.3325, 0.9997], ["Si", 0.3392, 0.6702, 0.0001], ["Si", 0.3341, 0.1689, 0.0026], ["Si", 0.4966, 0.4922, 1.0], ["Si", 0.6641, 0.8303, 0.0019], ["Si", 0.4968, 0.0017, 0.9994], ["Si", 0.6689, 0.3353, 0.9995], ["Si", 0.8338, 0.6639, 0.9997], ["Si", 0.8339, 0.165, 0.9983], ["C", 0.1688, 0.6708, 0.0106], ["C", 0.3326, 0.0015, 0.0145], ["C", 0.1653, 0.1659, 0.0148], ["C", 0.3337, 0.5016, 0.0136], ["C", 0.5003, 0.8366, 0.0143], ["C", 0.5018, 0.3322, 0.0149], ["C", 0.6648, 0.6627, 0.0128], ["C", 0.8313, 0.9989, 0.0137], ["C", 0.6675, 0.166, 0.0122], ["C", 0.8349, 0.4998, 0.0145], ["C", 0.9973, 0.8312, 0.0149], ["C", 0.0021, 0.3334, 0.0116], ["Si", 0.1668, 0.6673, 0.0537], ["Si", 0.3333, 0.0003, 0.0551], ["Si", 0.1663, 0.1667, 0.0553], ["Si", 0.3333, 0.5004, 0.0546], ["Si", 0.4999, 0.8342, 0.0549], ["Si", 0.501, 0.3334, 0.0551], ["Si", 0.666, 0.6649, 0.0544], ["Si", 0.8326, 0.0, 0.0548], ["Si", 0.667, 0.1665, 0.0539], ["Si", 0.8335, 0.4998, 0.0546], ["Si", 0.9994, 0.8322, 0.0552], ["Si", 0.0002, 0.3333, 0.0537], ["C", 0.1667, 0.5, 0.0682], ["C", 0.3333, 0.8333, 0.0682], ["C", 0.1667, 1.0, 0.0682], ["C", 0.3333, 0.3333, 0.0682], ["C", 0.5, 0.6667, 0.0682], ["C", 0.5, 0.1667, 0.0682], ["C", 0.6667, 0.5, 0.0682], ["C", 0.8333, 0.8333, 0.0682], ["C", 0.6667, 1.0, 0.0682], ["C", 0.8333, 0.3333, 0.0682], ["C", 0.0, 0.6667, 0.0682], ["C", 0.0, 0.1667, 0.0682], ["Si", 0.1667, 0.5, 0.1094], ["Si", 0.3333, 0.8333, 0.1094], ["Si", 0.1667, 1.0, 0.1094], ["Si", 0.3333, 0.3333, 0.1094], ["Si", 0.5, 0.6667, 0.1094], ["Si", 0.5, 0.1667, 0.1094], ["Si", 0.6667, 0.5, 0.1094], ["Si", 0.8333, 0.8333, 0.1094], ["Si", 0.6667, 1.0, 0.1094], ["Si", 0.8333, 0.3333, 0.1094], ["Si", 0.0, 0.6667, 0.1094], ["Si", 0.0, 0.1667, 0.1094], ["C", 0.1667, 0.6667, 0.1231], ["C", 0.3333, 0.0, 0.1231], ["C", 0.1667, 0.1667, 0.1231], ["C", 0.3333, 0.5, 0.1231], ["C", 0.5, 0.8333, 0.1231], ["C", 0.5, 0.3333, 0.1231], ["C", 0.6667, 0.6667, 0.1231], ["C", 0.8333, 0.0, 0.1231], ["C", 0.6667, 0.1667, 0.1231], ["C", 0.8333, 0.5, 0.1231], ["C", 0.0, 0.8333, 0.1231], ["C", 0.0, 0.3333, 0.1231], ["Si", 0.1667, 0.6667, 0.1641], ["Si", 0.3333, 0.0, 0.1641], ["Si", 0.1667, 0.1667, 0.1641], ["Si", 0.3333, 0.5, 0.1641], ["Si", 0.5, 0.8333, 0.1641], ["Si", 0.5, 0.3333, 0.1641], ["Si", 0.6667, 0.6667, 0.1641], ["Si", 0.8333, 0.0, 0.1641], ["Si", 0.6667, 0.1667, 0.1641], ["Si", 0.8333, 0.5, 0.1641], ["Si", 0.0, 0.8333, 0.1641], ["Si", 0.0, 0.3333, 0.1641], ["C", 1.0, 0.5, 0.1776], ["C", 0.1667, 0.8333, 0.1776], ["C", 0.0, 0.0, 0.1776], ["C", 0.1667, 0.3333, 0.1776], ["C", 0.3333, 0.6667, 0.1776], ["C", 0.3333, 0.1667, 0.1776], ["C", 0.5, 0.5, 0.1776], ["C", 0.6667, 0.8333, 0.1776], ["C", 0.5, 1.0, 0.1776], ["C", 0.6667, 0.3333, 0.1776], ["C", 0.8333, 0.6667, 0.1776], ["C", 0.8333, 0.1667, 0.1776], ["Si", 1.0, 0.5, 0.2187], ["Si", 0.1667, 0.8333, 0.2187], ["Si", 0.0, 0.0, 0.2187], ["Si", 0.1667, 0.3333, 0.2187], ["Si", 0.3333, 0.6667, 0.2187], ["Si", 0.3333, 0.1667, 0.2187], ["Si", 0.5, 0.5, 0.2187], ["Si", 0.6667, 0.8333, 0.2187], ["Si", 0.5, 1.0, 0.2187], ["Si", 0.6667, 0.3333, 0.2187], ["Si", 0.8333, 0.6667, 0.2187], ["Si", 0.8333, 0.1667, 0.2187], ["C", 0.1667, 0.6667, 0.2324], ["C", 0.3333, 0.0, 0.2324], ["C", 0.1667, 0.1667, 0.2324], ["C", 0.3333, 0.5, 0.2324], ["C", 0.5, 0.8333, 0.2324], ["C", 0.5, 0.3333, 0.2324], ["C", 0.6667, 0.6667, 0.2324], ["C", 0.8333, 0.0, 0.2324], ["C", 0.6667, 0.1667, 0.2324], ["C", 0.8333, 0.5, 0.2324], ["C", 0.0, 0.8333, 0.2324], ["C", 0.0, 0.3333, 0.2324], ["H", 0.1667, 0.6667, 0.2557], ["H", 0.3333, 0.0, 0.2557], ["H", 0.1667, 0.1667, 0.2557], ["H", 0.3333, 0.5, 0.2557], ["H", 0.5, 0.8333, 0.2557], ["H", 0.5, 0.3333, 0.2557], ["H", 0.6667, 0.6667, 0.2557], ["H", 0.8333, 0.0, 0.2557], ["H", 0.6667, 0.1667, 0.2557], ["H", 0.8333, 0.5, 0.2557], ["H", 0.0, 0.8333, 0.2557], ["H", 0.0, 0.3333, 0.2557], ["B", 0.9715, 0.8293, 0.7662], ["B", 0.786, 0.0137, 0.7926], ["Al", 0.8827, 0.0649, 0.8487], ["O", 0.1407, 0.408, 0.8321], ["B", 0.7548, 0.5953, 0.6981], ["O", 0.113, 0.2406, 0.754], ["O", 0.6572, 0.0086, 0.8005], ["O", 0.8354, 0.7079, 0.7688], ["O", 0.8902, 0.0406, 0.812], ["O", 0.4686, 0.9942, 0.9644], ["O", 0.8147, 0.4932, 0.9111], ["O", 0.7287, 0.4926, 0.677], ["B", 0.413, 0.7475, 0.7494], ["Al", 0.8301, 0.5001, 0.9486], ["Al", 0.221, 0.8555, 0.7537], ["Al", 0.8252, 0.7529, 0.8466], ["B", 0.5161, 0.6463, 0.8471], ["O", 0.9402, 0.7308, 0.8243], ["O", 0.6678, 0.8451, 0.629], ["O", 0.2225, 0.1537, 0.7077], ["B", 0.1098, 0.3296, 0.8564], ["O", 0.7938, 0.9824, 0.7644], ["B", 0.1559, 0.3745, 0.7622], ["O", 0.9745, 0.231, 0.8643], ["B", 0.3387, 0.3201, 0.9563], ["O", 0.8445, 0.6598, 0.9646], ["O", 0.4692, 0.5498, 0.8695], ["O", 0.5313, 0.7419, 0.6781], ["B", 0.3757, 0.3963, 0.8657], ["O", 0.6748, 0.9387, 0.719], ["O", 0.3223, 0.3087, 0.9245], ["O", 0.5512, 0.7932, 0.7595], ["B", 0.0232, 0.7005, 0.7038], ["O", 0.6869, 0.3589, 0.6315], ["Al", 0.1851, 0.6482, 0.6576], ["B", 0.4387, 0.2921, 0.8182], ["O", 0.0298, 0.646, 0.6761], ["O", 0.2782, 0.8469, 0.9183], ["O", 0.2978, 0.7543, 0.8755], ["O", 0.3797, 0.6794, 0.722], ["O", 0.2593, 0.01, 0.6736], ["O", 0.5167, 0.8025, 0.9229], ["O", 0.0713, 0.4399, 0.7581], ["B", 0.3836, 0.2456, 0.9059], ["O", 0.4663, 0.4516, 0.9653], ["O", 0.8219, 0.159, 0.6289], ["O", 0.3764, 0.3706, 0.8315], ["O", 0.9301, 0.0762, 0.708], ["O", 0.5791, 0.0138, 0.8967], ["B", 0.8758, 0.1259, 0.9364], ["O", 0.8363, 0.1532, 0.9631], ["O", 0.1611, 0.7229, 0.8202], ["O", 0.7657, 0.0011, 0.9221], ["O", 0.4061, 0.6505, 0.8294], ["Al", 0.8735, 0.5429, 0.6503], ["B", 0.7948, 0.0326, 0.7025], ["O", 0.0128, 0.5276, 0.6302], ["O", 0.0545, 0.9256, 0.923], ["O", 0.3228, 0.7768, 0.7637], ["O", 0.4604, 0.9396, 0.8331], ["O", 0.3786, 0.2221, 0.7934], ["O", 0.8828, 0.667, 0.7117], ["O", 0.3772, 0.691, 0.9637], ["O", 0.7187, 0.4749, 0.8624], ["O", 0.3177, 0.1284, 0.6289], ["B", 0.5992, 0.9947, 0.8266], ["O", 0.1928, 0.4978, 0.6697], ["O", 0.9837, 0.5004, 0.9632], ["O", 0.9465, 0.564, 0.7642], ["O", 0.6448, 0.6269, 0.7027], ["B", 0.9457, 0.4337, 0.7629], ["B", 0.824, 0.5747, 0.7678], ["B", 0.1074, 0.3697, 0.6571], ["B", 0.4111, 0.7297, 0.6955], ["O", 0.9917, 0.9821, 0.9673], ["O", 0.9234, 0.9354, 0.8632], ["B", 0.7997, 0.5489, 0.8868], ["B", 0.6526, 0.7294, 0.6847], ["B", 0.2592, 0.0002, 0.6449], ["O", 0.8443, 0.6621, 0.6295], ["O", 0.5523, 0.2889, 0.8309], ["O", 0.2217, 0.342, 0.8753], ["O", 0.3199, 0.0404, 0.7573], ["Al", 0.2977, 0.4699, 0.8127], ["O", 0.9327, 0.9562, 0.6306], ["O", 0.1481, 0.3234, 0.6323], ["O", 0.2849, 0.4618, 0.7765], ["O", 0.6558, 0.7323, 0.8402], ["O", 0.8636, 0.6982, 0.8819], ["O", 0.4411, 0.2606, 0.6798], ["O", 0.3367, 0.693, 0.6292], ["B", 0.851, 0.1696, 0.6578], ["O", 0.4243, 0.3078, 0.8792], ["O", 0.1733, 0.8922, 0.8744], ["Al", 0.1737, 0.3464, 0.9171], ["B", 0.515, 0.7681, 0.953], ["O", 0.0148, 0.937, 0.7482], ["Al", 0.4928, 0.8398, 0.6485], ["O", 0.9719, 0.283, 0.6689], ["Al", 0.3411, 0.0113, 0.943], ["O", 0.3334, 0.1805, 0.9665], ["O", 0.7804, 0.8153, 0.6702], ["B", 0.3087, 0.1474, 0.6879], ["O", 0.3495, 0.7881, 0.6776], ["Al", 0.5593, 0.3798, 0.6555], ["B", 0.2482, 0.8429, 0.8882], ["O", 0.135, 0.7748, 0.7209], ["B", 0.0567, 0.924, 0.9515], ["O", 0.6984, 0.0473, 0.8517], ["Al", 0.0141, 0.879, 0.8878], ["O", 0.2053, 0.3248, 0.9647], ["O", 0.1626, 0.892, 0.9648], ["O", 0.0859, 0.8243, 0.7828], ["O", 0.5055, 0.9878, 0.63], ["O", 0.192, 0.8626, 0.6309], ["B", 0.6735, 0.9037, 0.7479], ["O", 0.6928, 0.4495, 0.7699], ["O", 0.7503, 0.0627, 0.6754], ["B", 0.6288, 0.9463, 0.9141], ["O", 0.6418, 0.8169, 0.9661], ["B", 0.6339, 0.331, 0.8557], ["B", 0.418, 0.1502, 0.7728], ["B", 0.8001, 0.8747, 0.6434], ["Al", 0.0743, 0.1023, 0.7302], ["B", 0.0619, 0.7552, 0.8105], ["O", 0.562, 0.1926, 0.7689], ["O", 0.6802, 0.3513, 0.9648], ["O", 0.2204, 0.5231, 0.9164], ["B", 0.6419, 0.1021, 0.8734], ["O", 0.0008, 0.2048, 0.9229], ["O", 0.509, 0.4811, 0.6327], ["O", 0.394, 0.1323, 0.9142], ["B", 0.6885, 0.3171, 0.7687], ["Al", 0.3206, 0.762, 0.8361], ["O", 0.8133, 0.309, 0.7664], ["O", 0.6506, 0.2298, 0.8709], ["Al", 0.3186, 0.7011, 0.9129]]}, "definitions": "The barrier for holes is the channel's valence edge less the insulator's, and that for electrons is the insulator's conduction edge less the channel's. By our own rule, the glass's valence edge passes over one filled level for every 20 anions, which in oxides usually puts it 0.2 to 0.7 eV under the highest, and with nitrogen can put it further. Its conduction edge passes over up to as many empty levels that are spread over fewer than ten atoms.", "run_times": ["r²SCAN and HSE06 on the channel's crystal (8 atoms): 8 s on 16 vCPUs (Intel Xeon).", "melt, quench and vibrations of the glass with PET-MAD, 6 runs (125 atoms): 2,327 to 3,425 s each on 4 vCPUs (AMD EPYC).", "r²SCAN relaxation of the glass in the DFT code, 6 runs (125 atoms): 206 to 721 s each on 16 vCPUs (AMD EPYC, Intel Xeon).", "levels of the glass in the DFT code, once with HSE06 and twice with dielectric-dependent PBE0, 6 runs (125 atoms): 221 to 334 s each on 16 vCPUs (AMD EPYC).", "melt and quench of the insulator on the channel with PET-MAD, 10 runs (305 atoms): 788 to 6,338 s each on 16 vCPUs (AMD EPYC, Intel Xeon).", "r²SCAN relaxation of the stack in the DFT code, 10 runs (401 atoms): 216 to 737 s each on 16 vCPUs (AMD EPYC, Intel Xeon)."]}